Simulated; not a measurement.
{"formula": "Ge2P2S6", "space_group": "Pc", "property": "point defect", "of": {"defect": "Se on S's site", "site": ["S", "2a", 0.2018, 0.0715, 0.3388]}, "method": {"name": "r²SCAN+rVV10 supercell at one k-point, searched from several starting structures in PBEsol, corrected for its size, and set against HSE06's band edges", "program": "VASP 6.6.1, with our DFT code for the band edges and the permittivity, and pydefect 0.10.1 for the correction"}, "notes": ["The remaining notes are on the crystal's structure and ground state.", "The gap in r²SCAN+rVV10 is typically 20 to 30% too narrow, by our tests."], "caution": "Some of these results are doubtful; see the notes after them.", "values": {"host_band_gap_eV": 2.89, "stable_charges": [2, 0, -2], "further_charges_may_be_stable": true, "transition_levels": [{"charges": "+2/0", "above_valence_band_eV": 0.29, "below_conduction_band_eV": 2.6}, {"charges": "0/-2", "above_valence_band_eV": 2.08, "below_conduction_band_eV": 0.81}], "formation_energy_with_fermi_level_at_valence_band_top_eV": {"+2": -0.51, "0": 0.06, "-2": 4.22}, "formation_energy_with_fermi_level_in_mid_gap_eV": 0.06, "growth_for_these_energies": {"favours_the_defect": "most", "chemical_potentials_from_elements_at_0_K_eV": {"Se": -0.18, "S": -0.33}, "in_equilibrium_with": ["the phases into which the crystal would decompose, in its place", "solid GeS₂ from the Materials Project", "solid GeSe₂ from the Materials Project"]}}, "structure": {"cell": {"a": 6.398, "b": 7.442, "c": 11.456, "beta": 123.29}, "sites": [["Ge", "2a", 0, 0.0947, 0], ["Ge", "2a", 0.4294, 0.3554, 0.4645], ["P", "2a", 0.8321, 0.1365, 0.2346], ["P", "2a", 0.8292, 0.3556, 0.3659], ["S", "2a", 0.0524, 0.4567, 0.8591], ["S", "2a", 0.2018, 0.0715, 0.3388], ["S", "2a", 0.4757, 0.4519, 0.276], ["S", "2a", 0.649, 0.0689, 0.7574], ["S", "2a", 0.6759, 0.2262, 0.0384], ["S", "2a", 0.9667, 0.2328, 0.5529]], "relaxed_in": "r²SCAN+rVV10", "starting_structure": "a guess, made by putting other elements into another crystal's structure, and relaxing or resizing it with learned potentials"}, "ground_state": {"method": "r²SCAN+rVV10", "program": "our DFT code", "energy_above_hull_meV_per_atom": 19, "magnetic_order": "none"}, "notes_on_the_results": {"notes": ["Charges from +2 to −2 were calculated, in a supercell of 60 atoms whose images lie 9.8 Å apart. There, at one mean-value k-point, away from Γ, VASP relaxed 20 defect structures with PBEsol, and then, with r²SCAN+rVV10, the best at each charge that the defect held. A relaxation stops, often at its first step in the second functional, once it is predicted to gain under 4 meV more in the first or 8 meV in the second, and that gain is counted. One that runs out of steps may have up to 50 meV left. The size correction (after Kumagai and Oba) uses a static permittivity of 9 to 21 by axis. Of three sites it is on the one that is lowest at a charge of 0, by 0.00 and 0.03 eV in PBEsol. Its other charges were started only there, and on another site its levels may differ. Of the six sites that S has, only three were calculated.", "Aligned by the mean electrostatic potential, HSE06's valence-band top lies 0.27 eV below r²SCAN+rVV10's, and its conduction-band bottom 0.27 eV above r²SCAN+rVV10's, whose gap is 2.35 eV with the supercell's settings. Unless it is said below, a deep level stays put while those edges move, so its depth changes by that edge's shift.", "The level (+2/0) takes more than one electron at once, but there the charge +1 lies 0.02 eV higher with its hole self-trapped (and its self-interaction taken out), so near that a negative U isn't shown. The level (0/−2) takes more than one electron at once (negative U), and there the charge −1 lies 1.03 eV higher.", "At a charge of 0, it has 1 P at 2.20 Å and 1 Ge at 2.66 Å, where S had 1 P at 2.04 Å and 1 Ge at 2.52 Å. At a charge of +2, it has 1 P at 2.27 Å and 1 Ge at 2.35 Å, where S had 1 P at 2.04 Å and 1 Ge at 2.52 Å, and lies 0.3 Å off the site, and one S atom has moved 1.0 Å towards the defect's site. At a charge of −2, it has 3 Ge at 2.49 to 2.59 Å, where S had 1 P at 2.04 Å and 1 Ge at 2.52 Å (of which 1 P is now 3.80 Å away), and lies 0.3 Å off the site, and one P atom has moved 1.5 Å away from the defect's site.", "These energies put the crystal 19 meV per atom above its competing phases of other formulas, which is within the functional's error, so it is taken as level with them, which narrows the chemical potentials' range or fixes them.", "The following capture's numbers are only for information, and aren't settled, since one of its two states is never stable. At a charge of +1 the defect can capture an electron from the conduction-band bottom, which frees 2.63 eV. The atoms then move, by 4.7 amu^½ Å in mass-weighted distance, and give 0.71 eV to phonons, so the emission peaks at 1.92 eV. Of that relaxation, 0.12 eV is the correction for the cell's size, mostly for the ions' polarisation beyond it. The motion and its forces are only those within the cell. By the forces that set off that motion, the phonons' mean energy is 32 meV, and so the Huang–Rhys factor is 22. That makes the band 0.36 eV wide at half its height in the cold, and 0.48 eV at 300 K. The two states' parabolas cross 1.3 eV up, which is the classical barrier to capture without light. Any error in HSE06's gap passes into these energies. This capture is at the level (+1/0), 0.26 eV above the valence-band top and 2.63 eV below the conduction-band bottom. That isn't among the levels above, since the state at a charge of +1 misses being stable by 0.02 eV where it comes nearest. In that state the hole traps itself. 36% of its orbital is on one Ge, with 47% in all on four S nearby. The Ge's 3 bonds to S, of 2.44 to 2.53 Å, shorten by between 0.08 and 0.18 Å. The Ge moves 0.35 Å relative to those neighbours.", "That near the valence-band top, and at so high a charge, (+2/0) may not lie in the gap at all, given the error of the correction for the cell's size.", "With the Fermi level at the valence-band top, the formation energy is −0.20 eV at a charge of +1 and 3.17 eV at −1. By these runs those charges are never stable.", "With the Fermi level less than 0.25 eV above the valence-band top, or less than 0.78 eV below the conduction-band bottom, its energy is below zero, so it would form until it had pushed the Fermi level back.", "By this method, the last hole at a charge of +2 is bound hardly more deeply, if at all, than one that traps itself in the perfect crystal, which gains perhaps 0.23 eV with its self-interaction avoided. So it may belong or pass to the host, and that charge may not be stable. An electron that might trap itself beside it wasn't sought. Only the nearest neighbours are listed, so longer bonds may be left out. HSE06 often makes so wide a gap too narrow, by a few tenths of an eV or, in the widest, by over 2 eV, so levels may lie further from one edge or both than is given, and one just inside the true gap may be missed. The edges' error also passes into the formation energies of charged states, and of those with a shallow or localised carrier."], "on_the_method": {"known_error": "This sort of defect wasn't checked systematically, but donors' levels deeper than 0.1 eV were 0.4 eV from measured ones on average, and anion vacancies' 0.6 eV; formation energies were 0.5 eV off for Schottky and Frenkel pairs, nearly all in halides, and a like calculation of neutral oxygen vacancies was 0.8 eV off."}}, "run_times": {"this_property": ["Our DFT code, r²SCAN single point (20 atoms, 24 k-points): 17 s on 4 vCPUs (AMD EPYC).", "Our DFT code, r²SCAN single point (20 atoms, 90 k-points): 13 s on 16 vCPUs (AMD EPYC).", "Our DFT code, r²SCAN single point with band energies, 2 runs (20 atoms, 24 k-points): 14 s (bands at 33 k-points) and 28 s (bands at 75 k-points) on 16 vCPUs (AMD EPYC).", "Our DFT code, r²SCAN single point with band energies (20 atoms, 24 k-points, bands at 9 k-points): 22 s on 4 vCPUs (AMD EPYC).", "Our DFT code, HSE06 single point with band energies (20 atoms, 24 k-points, bands at 3 k-points): 5.4 min on 16 vCPUs (AMD EPYC).", "Our DFT code, r²SCAN single point with band energies (20 atoms, 54 k-points, bands at 4 k-points): 7 s on 16 vCPUs (AMD EPYC).", "Our DFT code, r²SCAN DFPT Γ-point phonons, permittivity and Born charges with their ground state (20 atoms, 36 k-points, further k-points of its own for the field's response): 91 s on 16 vCPUs (AMD EPYC).", "pydefect, finite-size charge corrections, 38 runs: 2 to 9 s each on 4 vCPUs (AMD EPYC), summing to 3.4 min.", "Its runs, timed or not, include those on the perfect crystal, and any on an element, but not those behind its hull of competing phases."]}}